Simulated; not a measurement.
{"formula": "MgCdSe2", "space_group": "P-4m2", "property": "phonon spectrum", "method": {"name": "harmonic phonons by finite displacements in r²SCAN+rVV10", "program": "The DFT code for the forces and phonopy 4.13 for the interpolation, with our own scripts for the force constants and sums", "known_error": "In our tests of r²SCAN on insulators without moments, the highest optical frequency at Γ, without any longitudinal shift, was typically 1.3% from the measured one (91 crystals) and the entropy at 298 K 1.2% (62), with nine in ten within about 6 and 4%, but one soft polar mode was 30% too low."}, "notes": ["The force constants are from frozen waves at 10 distinct wavevectors, on a superlattice that is at least 16 Å across.", "The LO–TO splitting is from Born charges and ε∞ found by perturbation theory with r²SCAN.", "The optical frequencies at Γ are without the shift of the longitudinal modes.", "The sums over the modes are given whether or not the crystal survives to each temperature, and leave out anharmonicity and thermal expansion.", "An instability between the calculated wavevectors could be missed, as could a weak one to a uniform strain.", "The Debye temperature is that of a Debye spectrum with the same mean frequency, and can lie far from the usual one, which rests on the sound waves.", "The dispersion's lines are in the reciprocal axes of the conventional cell, and run from Γ up to the wave that doubles the primitive cell. A point with * is interpolated, which is least sure for the lowest branches, and can make a real mode imaginary. At ζ = 0 the longitudinal modes have their shift for that direction.", "The remaining notes are on the crystal's structure and ground state.", "The gap in r²SCAN+rVV10 is typically 20 to 30% too narrow, by our tests."], "structure": {"cell": {"a": 4.263, "c": 5.982}, "sites": [["Mg", "1a", 0, 0, 0], ["Cd", "1c", 0.5, 0.5, 0.5], ["Se", "2g", 0, 0.5, 0.2389]], "relaxed_in": "r²SCAN+rVV10", "starting_structure": "a calculated one, made by putting other elements into a structure from the Materials Project or the Crystallography Open Database and relaxing it with the learned potential PET-OMat"}, "values": {"has_imaginary_modes": false, "highest_frequency_cm-1": 322, "optical_frequencies_at_gamma_cm-1": [59, 59, 162, 174, 175, 175, 280, 280, 287], "highest_longitudinal_frequency_at_gamma_cm-1": 322, "frequencies_at_zone_boundary_cm-1": {"R": [35, 37, 45, 52, 143, 158, 173, 184, 184, 277, 281, 298], "X": [40, 58, 64, 78, 130, 142, 173, 178, 195, 280, 280, 291], "Z": [40, 40, 60, 60, 84, 122, 174, 174, 201, 279, 279, 322], "M": [42, 55, 55, 81, 172, 172, 173, 177, 185, 264, 293, 293], "A": [53, 75, 75, 97, 164, 166, 166, 167, 196, 266, 284, 284]}, "dispersion_cm-1": {"(ζ, 0, 0)": {"ζ = 0": [0, 0, 0, 59, 60, 162, 174, 175, 191, 280, 287, 312], "ζ = 1/8*": [10, 23, 38, 59, 71, 162, 172, 175, 193, 280, 284, 311], "ζ = 1/4*": [22, 44, 60, 64, 95, 158, 171, 174, 195, 279, 280, 305], "ζ = 3/8*": [34, 59, 59, 75, 117, 150, 173, 175, 195, 279, 280, 296], "ζ = 1/2": [40, 58, 64, 78, 130, 142, 173, 178, 195, 280, 280, 291]}, "(ζ, ζ, 0)": {"ζ = 0": [0, 0, 0, 59, 60, 162, 174, 175, 191, 280, 287, 312], "ζ = 1/8*": [24, 25, 48, 72, 72, 161, 169, 177, 194, 279, 281, 310], "ζ = 1/4": [44, 47, 65, 89, 112, 161, 165, 181, 195, 270, 280, 305], "ζ = 3/8*": [47, 56, 60, 87, 149, 168, 169, 184, 189, 264, 287, 297], "ζ = 1/2": [42, 55, 55, 81, 172, 172, 173, 177, 185, 264, 293, 293]}, "(0, 0, ζ)": {"ζ = 0": [0, 0, 0, 59, 59, 174, 175, 175, 179, 280, 280, 322], "ζ = 1/8*": [13, 13, 27, 59, 59, 163, 175, 175, 187, 280, 280, 322], "ζ = 1/4*": [26, 26, 52, 60, 60, 147, 174, 174, 195, 279, 279, 322], "ζ = 3/8*": [36, 36, 60, 60, 73, 131, 174, 174, 199, 279, 279, 322], "ζ = 1/2": [40, 40, 60, 60, 84, 122, 174, 174, 201, 279, 279, 322]}}, "density_of_states": {"bin_width_cm-1": 20, "percent_of_modes": [0, 5, 16, 9, 5, 2, 4, 8, 16, 10, 0, 0, 0, 8, 14, 3, 0]}, "mean_frequency_cm-1": 158, "mean_frequency_by_element_cm-1": {"Mg": 249, "Cd": 100, "Se": 142}, "debye_temperature_of_the_mean_frequency_K": 304, "widest_gap_cm-1": 63, "branch_groups": [{"branches": 9, "range_cm-1": [0, 201], "kinetic_energy_percent": {"Se": 61, "Cd": 33}}, {"branches": 3, "range_cm-1": [264, 322], "kinetic_energy_percent": {"Mg": 82, "Se": 18}}], "zero_point_energy_meV_per_atom": 29.4, "vibrational_free_energy_meV_per_atom": {"50 K": 28, "100 K": 23, "200 K": 0, "298 K": -34, "600 K": -181, "1000 K": -435}, "vibrational_entropy_J_per_K_mol_atoms": {"50 K": 6.3, "100 K": 15.0, "200 K": 28.5, "298 K": 37.6, "600 K": 54.4, "1000 K": 67.1}, "isochoric_heat_capacity_J_per_K_mol_atoms": {"50 K": 9.0, "100 K": 16.3, "200 K": 21.9, "298 K": 23.5, "600 K": 24.6, "1000 K": 24.8}, "isochoric_specific_heat_at_298_K_J_per_g_K": 0.318, "mean_on_site_force_constant_N_per_m": {"Mg": 98, "Cd": 91, "Se": 116}, "rms_displacement_along_one_axis_at_298_K_Å": {"Mg": 0.133, "Cd": 0.142, "Se": 0.125}, "rms_displacement_along_one_axis_at_0_K_Å": {"Mg": 0.061, "Cd": 0.047, "Se": 0.046}, "rms_displacement_by_axis_at_298_K_Å": {"Mg": {"c": 0.134, "perpendicular to c": 0.132}, "Cd": {"c": 0.144, "perpendicular to c": 0.141}, "Se": {"c": 0.126, "perpendicular to c": 0.124}}}, "ground_state": {"method": "r²SCAN+rVV10", "program": "dft", "energy_above_hull_meV_per_atom": 14, "magnetic_order": "none"}, "notes_on_the_results": {"notes": ["The zone's boundary is listed only where a wave doubles the cell. The softest mode there has 66% of its kinetic energy on Cd and 34% on Se, and moves the atoms mostly perpendicular to c. Cd moves furthest."]}, "run_times": {"this_property": ["r²SCAN+rVV10 single point, 7 runs (4 atoms, 256 k-points): 8 to 27 s each on 4 vCPUs (AMD EPYC), summing to 2.4 min.", "r²SCAN+rVV10 single point, 35 runs: from 10 s (8 atoms, 128 k-points) to 28 s (16 atoms, 64 k-points) on 16 vCPUs (AMD EPYC), summing to 9.5 min.", "r²SCAN DFPT permittivity and Born charges with their ground state (4 atoms, 150 k-points, further k-points of its own for the field's response): 29 s on 4 vCPUs (AMD EPYC).", "phonopy, phonon spectrum and thermal properties from given force constants (4 atoms): 1 s on 4 vCPUs (AMD EPYC).", "phonopy, phonon density of states from given force constants (4 atoms): 2 s on 4 vCPUs (AMD EPYC).", "phonopy, phonon dispersion from given force constants (4 atoms): 2 s on 4 vCPUs (AMD EPYC).", "Together these used 2.7 vCPU-hours."]}}